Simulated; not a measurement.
{"formula": "YNi3AuB", "space_group": "P6/mmm", "property": "Bader charges", "method": {"name": "r²SCAN, with Bader's analysis of the density", "program": "our DFT code", "known_error": "In our tests on over 100 crystals, our DFT code's and VASP's mean charges of an element differed by 0.01 e in the median, and by about 0.3 e at most, in perchlorates, where our DFT code's match a calculation with all the electrons."}, "notes": ["Sites are numbered by element in the order of the structure's list, and are given only where an element's atoms differ by 0.05 e or more.", "A Bader charge is not an oxidation state: in a salt it's usually smaller, and in an alloy it also counts how the atoms share the space.", "Our own script averages the atoms' charges, and gives any maximum of the density on a bond between two like atoms of a non-metal or metalloid to those atoms.", "Electrons between the atoms, as in an electride, count as an atom's unless the density has a maximum there.", "The values leave out spin–orbit coupling."], "values": {"mean_charges_e": {"Y": 1.76, "Ni": -0.2, "Au": -0.83, "B": -0.32}, "charges_of_unlike_sites_e": {"Y1": 1.8, "Y2": 1.71}, "mean_basin_volumes_Å3": {"Y": 14.5, "Ni": 12.8, "Au": 20.2, "B": 7.8}}, "structure": {"cell": {"a": 5.115, "c": 7.138}, "sites": [["Y", "1a", 0, 0, 0], ["Y", "1b", 0, 0, 0.5], ["Ni", "6i", 0.5, 0, 0.3103], ["Au", "2c", "1/3", "2/3", 0], ["B", "2d", "1/3", "2/3", 0.5]], "relaxed_in": "r²SCAN", "starting_structure": "a calculated one, made by putting other elements into a structure from the Materials Project or the Crystallography Open Database and relaxing it with the learned potential PET-OMat"}, "ground_state": {"method": "r²SCAN", "program": "our DFT code", "energy_above_hull_meV_per_atom": 0, "magnetic_order": "none"}, "run_times": {"this_property": ["Our DFT code, r²SCAN single point with Bader charges (12 atoms, 700 k-points): 59 s on 4 vCPUs (Intel Xeon)."]}}